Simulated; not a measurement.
{"formula": "YMnInS3", "space_group": "Pnma", "property": "refractive index and optical absorption", "method": {"name": "r²SCAN+rVV10 by independent particles, moved to HSE06's gap, without excitons, local fields, phonons or spin–orbit coupling", "program": "dft", "known_error": "We have no test on magnets, and in our tests on 54 other crystals with direct gaps over 1.2 eV, it missed the refractive index measured below the gap by 3% on average."}, "notes": ["In a magnet one shift for all transitions is crude, and those within an ion's own shell, which colour many such crystals, are missing. Local fields would lower the index and the absorption most for light polarised perpendicular to its layers. In our tests on four layered semiconductors, that index less the one within the layers was 0.2 to 0.6 too high, so a large birefringence may be half the real one, and a small one many times too small or of the wrong sign.", "Spin–orbit coupling, which is left out, may change the gap and this spectrum.", "The onsets share the error of HSE06's gap. In our tests on eight chalcogenides of divalent manganese, HSE06 missed the measured gap by 0.3 eV on average, and was about 1 eV too narrow in the one oxide.", "Coordinates of k are in the reciprocal axes of the conventional cell.", "The remaining notes are on the crystal's structure and ground state.", "Without a U, the gap in r²SCAN+rVV10 of a compound with moments on an open d shell can be several times too narrow.", "r²SCAN+rVV10 can choose the wrong magnetic order, or give one to a crystal that really has none."], "values": {"refractive_index_at_long_wavelengths": 2.61, "electronic_permittivity": 6.81, "refractive_index_at_589_nm": 2.89, "refractive_index_at_589_nm_by_polarisation": {"along a": 2.9, "along b": 2.9, "along c": 2.88}, "birefringence_at_long_wavelengths": 0.025, "birefringence_at_589_nm": 0.027, "abbe_number": null, "onset_of_direct_absorption_at_1_per_μm_eV": 2.56, "onset_above_band_gap_eV": 0.44, "onset_of_direct_absorption_at_10_per_μm_eV": 2.75, "direct_absorption_at_589_nm_per_μm": 0, "efficiency_of_an_ideal_solar_cell_0.5_μm_thick_by_direct_absorption_percent": 9.3}, "structure": {"cell": {"a": 13.666, "b": 3.956, "c": 10.922}, "sites": [["Y", "4c", 0.0251, 0.25, 0.1545], ["Mn", "4c", 0.4648, 0.25, 0.9086], ["In", "4c", 0.2455, 0.25, 0.4717], ["S", "4c", 0.1015, 0.25, 0.9262], ["S", "4c", 0.3567, 0.25, 0.7364], ["S", "4c", 0.4327, 0.25, 0.1207]], "relaxed_in": "r²SCAN+rVV10", "starting_structure": "a calculated one from the Open Quantum Materials Database"}, "ground_state": {"method": "r²SCAN+rVV10", "program": "dft", "energy_above_hull_meV_per_atom": 96, "magnetic_order": "antiferromagnetic"}, "notes_on_the_results": {"notes": ["Every transition is moved up by 0.57 eV, which makes the least direct gap 2.49 eV, as in HSE06. The band gap in HSE06 is 2.12 eV, and without phonons nothing is absorbed between the two.", "The transition across r²SCAN+rVV10's least direct gap, at a point near k = (0, 0, 0.03), is weak: its Kane energy 2|p|²/m is 0.31 eV, as a mean over polarisations (0.91 along a, 0.00 along b and 0.00 along c). That is summed over the 2 transitions within about 0.03 eV of the lowest. The first transition at that point whose mean Kane energy is 1 eV or more lies 1.17 eV higher.", "Some polarisation reaches 1 per μm at 2.51 eV, and at 2.62 eV all of them do, a spread of 0.11 eV. By axis, it is first reached at 2.51 eV along a, 2.62 eV along b and 2.60 eV along c.", "Up to 9 eV, the mean ε₂, smoothed by 0.1 eV, has a peak of 10 at 4.8 eV.", "The mean index rises by 0.4076 from 656 to 486 nm, for an Abbe number of 4.7, which doesn't count, since the crystal absorbs at or near those wavelengths.", "Sunlight (AM1.5G) offers 12.0 mA/cm² above the band gap of 2.12 eV, of which a film 500 nm thick on a mirror, with no reflection at its front, absorbs 5.6 by direct transitions. With only the radiative loss of a perfect absorber with that gap, a film's efficiency would be 9.3%. With so indirect a gap a real film also absorbs with a phonon's help, as silicon does, and could be far more efficient."]}, "run_times": {"this_property": ["HSE06 single point with band energies (24 atoms, 12 k-points, bands at 8 k-points, spin-polarised): 2.1 min on 32 vCPUs (Intel Xeon).", "r²SCAN+rVV10 single point with independent-particle optics (24 atoms, 72 k-points, 262 bands, k·p interpolation between the k-points, spin-polarised): 4.5 min on 16 vCPUs (Intel Xeon).", "r²SCAN+rVV10 single point with independent-particle optics (24 atoms, 72 k-points, 1 k-point for the optics, 82 empty bands, spin-polarised): 2.5 min on 16 vCPUs (Intel Xeon).", "Together these used 3.0 vCPU-hours."]}}